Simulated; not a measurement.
{"formula": "MnPd2Te3", "space_group": "P2_1/m", "property": "magnetic ground state among collinear orders", "method": {"name": "r²SCAN+rVV10", "program": "dft", "known_error": "On metals of V to Ni other than oxides and halides in our tests, it told rightly whether a magnet has a net moment or is an antiferromagnet in 82 of 96, made strong magnets' net moments 14% too large on average, and gave moments to 13 of 22 that have no magnetic order. Its competing phases and elements may have used any of our builds. Put on one zero, their energies agreed within 0.13 meV per atom in nine of ten, but about one magnetic run in fifty ended in another state."}, "notes": ["The moments are spins alone, and a site's is that within a sphere whose radius is about 0.4 of its atom's shortest bond.", "A label such as Pd1 counts that element's sites, in the structure's order.", "The values with spin–orbit coupling rest on a further run, with no atom moved and the spins started along c. All the others leave it out.", "Plain r²SCAN's moments in the antiferromagnetic metals that we tested were about right where the measured ones are large, but 1 to 2 μB too high where those are about 2 μB or less. Plain r²SCAN also gives moments, small or large, to many metals that have no magnetic order."], "caution": "Some of these results are doubtful; see the notes after them.", "values": {"magnetic_order": "antiferromagnetic", "kind_of_order_is_decided_in_this_method": true, "net_moment_μB_per_formula_unit": 0.0, "site_moments_μB": {"Mn": [4.1, -4.1], "Pd1": [0.13, -0.13], "Pd2": [0.1, -0.1], "Te1": [0.08, -0.08], "Te2": [0.12, -0.12], "Te3": [0.13, -0.13]}, "with_spin_orbit": {"sizes_of_spin_moments_μB": {"Mn": 4.11}}, "without_it_on_the_same_k_points": {"sizes_of_spin_moments_μB": {"Mn": 4.1}}, "list_of_orders": [{"order": "spins opposed in none of the Mn–Mn pairs at 3.93 Å, none at 4.99 Å, all at 6.80 Å, none at 7.03 Å and none at 7.41 Å", "energy_meV_per_magnetic_atom": -10.1}, {"order": "the ground state's order (spins opposed in none of the Mn–Mn pairs at 3.93 Å, none at 4.99 Å, none at 6.80 Å, all at 7.03 Å and all at 7.41 Å)", "energy_meV_per_magnetic_atom": -9.0}, {"order": "parallel spins", "energy_meV_per_magnetic_atom": 0}, {"order": "spins opposed in none of the Mn–Mn pairs at 3.93 Å, none at 4.99 Å, all at 6.80 Å, all at 7.03 Å and all at 7.41 Å", "energy_meV_per_magnetic_atom": 1.7}, {"order": "spins opposed in all of the Mn–Mn pairs at 3.93 Å, half at 4.99 Å, half at 6.80 Å, half at 7.03 Å and none at 7.41 Å", "energy_meV_per_magnetic_atom": 17.1}]}, "structure": {"cell": {"a": 7.32, "b": 3.972, "c": 9.875, "beta": 100.65}, "sites": [["Mn", "2e", 0.197, 0.25, 0.2088], ["Pd", "2e", 0.0605, 0.25, 0.9227], ["Pd", "2e", 0.6076, 0.25, 0.5984], ["Te", "2e", 0.5841, 0.25, 0.3239], ["Te", "2e", 0.7065, 0.25, 0.9967], ["Te", "2e", 0.9735, 0.25, 0.6529]], "relaxed_in": "r²SCAN+rVV10", "starting_structure": "a calculated one from the Alexandria database"}, "ground_state": {"method": "r²SCAN+rVV10", "program": "dft", "energy_above_hull_meV_per_atom": 133}, "notes_on_the_results": {"notes": ["By their coarse meshes of k-points, the list's energies can be several meV off.", "Spins are parallel out to 4.99 Å, and opposed in half of the Mn–Mn pairs at 6.88 Å and in all at 7.17 Å. The spins form alternating (1 0 −1) layers, 6.4 Å apart.", "This is the lowest state found from ten collinear starts. The list's distances and energies, per Mn, are from rougher runs with fewer k-points, on the structure relaxed from parallel spins. With the two compared states relaxed and with the full k-points, this state lies 17.3 meV per Mn below parallel spins. The order that is lowest in the list has no final run to set against this one, so the pattern of the opposed spins is in doubt. The list leaves out further states, from +19.8 up."]}}